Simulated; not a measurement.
{"formula": "Fe4Ni15Sn", "space_group": "P4/mmm", "property": "magnetic ground state among collinear orders", "method": {"name": "r²SCAN", "program": "dft", "known_error": "On metals of V to Ni other than oxides and halides in our tests, it told rightly whether a magnet has a net moment or is an antiferromagnet in 82 of 96, made strong magnets' net moments 14% too large on average, and gave moments to 13 of 22 that have no magnetic order. Its competing phases and elements may have used any of our builds. Put on one zero, their energies agreed within 0.13 meV per atom in nine of ten, but about one magnetic run in fifty ended in another state."}, "notes": ["The moments are spins alone, and a site's is that within a sphere whose radius is about 0.4 of its atom's shortest bond.", "A label such as Fe1 counts that element's sites, in the structure's order.", "The values with spin–orbit coupling rest on a further run, with no atom moved and the spins started along c. All the others leave it out.", "Moments that are too large can reverse the polarisation's sign, as they do in iron.", "r²SCAN puts the magnetic metals Cr, Fe and Co too low in energy beside many of their compounds, so one that has been made can seem unstable, most of all where that element is among its competing phases.", "In our tests r²SCAN made most magnetic metals' net moments too large, a few by over half. A weak moment can be several times too large, and even a large one may not be real."], "caution": "Some of these results are doubtful; see the notes after them.", "structure": {"cell": {"a": 3.559, "c": 17.701}, "sites": [["Fe", "2g", 0, 0, 0.2063], ["Fe", "2g", 0, 0, 0.402], ["Ni", "1c", 0.5, 0.5, 0], ["Ni", "2e", 0, 0.5, 0.5], ["Ni", "2h", 0.5, 0.5, 0.2063], ["Ni", "2h", 0.5, 0.5, 0.4022], ["Ni", "4i", 0, 0.5, 0.1101], ["Ni", "4i", 0, 0.5, 0.3044], ["Sn", "1a", 0, 0, 0]], "relaxed_in": "r²SCAN", "starting_structure": "a calculated one from the Alexandria database"}, "values": {"magnetic_order": "ferromagnetic", "kind_of_order_is_decided_in_this_method": false, "net_moment_μB_per_formula_unit": 22.17, "magnetisation_T": 1.15, "site_moments_μB": {"Fe1": 3.21, "Fe2": 3.21, "Ni1": 0.24, "Ni2": 0.82, "Ni3": 0.8, "Ni4": 0.79, "Ni5": 0.6, "Ni6": 0.82}, "spin_polarisation_at_fermi_level_percent": -51, "with_spin_orbit": {"sizes_of_spin_moments_μB": {"Fe": 3.21, "Ni": {"from": 0.22, "to": 0.82}}, "net_spin_moment_μB_per_formula_unit": 22.11}, "without_it_on_the_same_k_points": {"sizes_of_spin_moments_μB": {"Fe": 3.21, "Ni": {"from": 0.23, "to": 0.82}}, "net_spin_moment_μB_per_formula_unit": 22.15}, "list_of_orders": [{"order": "parallel spins", "energy_meV_per_magnetic_atom": 0}, {"order": "spins opposed in none of the Fe1–Fe2 pairs at 3.46 Å, none of the Fe2–Fe2 pairs at 3.47 Å and all of the Fe1–Fe1 pairs at 7.30 Å", "energy_meV_per_magnetic_atom": 0.6}, {"order": "spins opposed in none of the Fe1–Fe2 pairs at 3.46 Å, all of the Fe2–Fe2 pairs at 3.47 Å and none of the Fe1–Fe1 pairs at 7.30 Å", "energy_meV_per_magnetic_atom": 24}, {"order": "spins opposed in all of the Fe1–Fe2 pairs at 3.46 Å, none of the Fe2–Fe2 pairs at 3.47 Å and none of the Fe1–Fe1 pairs at 7.30 Å", "energy_meV_per_magnetic_atom": 52}]}, "ground_state": {"method": "r²SCAN", "program": "dft", "energy_above_hull_meV_per_atom": 13}, "notes_on_the_results": {"notes": ["By their coarse meshes of k-points, the list's energies can be several meV off.", "The polarisation is averaged over about 0.1 eV, and is negative since it favours the minority spin.", "The magnetic order is undecided, since the lowest states are too close to rank with confidence. One of them has opposed spins and no net moment, and the values are for another.", "This is the lowest state found from 29 collinear starts. The list's distances and energies, per magnetic atom, are from rougher runs with fewer k-points, on the structure relaxed from parallel spins. With the full k-points, and relaxed only where that promised a gain, the best other state lies 1.8 meV per magnetic atom higher. The list leaves out further states, from +26 up. The atoms that count as magnetic here are all of the Fe and 93% of the Ni."]}}